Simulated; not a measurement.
{"formula": "ScZrNi4Ga2", "space_group": "P-6m2", "property": "relaxed structure and formation energy", "method": {"name": "r²SCAN", "program": "dft", "known_error": "On alloys and other crystals with few anions or none in our tests, it missed measured formation enthalpies by 0.05 eV per atom and volumes by 1.5% on average. Its competing phases and elements may have used any of our builds. Put on one zero, their energies agreed within 0.13 meV per atom in nine of ten, but about one magnetic run in fifty ended in another state."}, "notes": ["A learned potential took the relaxation's first steps, and DFT finished it. No distortion of lower symmetry was looked for, except any that an order of spins or orbitals brings, so the crystal may be unstable against one.", "The hull is built from a list of measured and predicted phases of these elements, in the same method. Most of those were relaxed by a learned potential and then loosely by DFT, which in a few left the potential's cell as it was.", "In our tests the cohesive energies of 22 transition metals missed by 0.4 eV per atom on average, and a compound carries its elements' errors in proportion.", "The states at the Fermi level are averaged over about 0.1 eV.", "A label such as Ni1 counts that element's sites, in the structure's order.", "Our list of phases has no other structure of this formula, so none was compared."], "values": {"formation_energy_eV_per_atom": -0.586, "energy_above_hull_meV_per_atom": 11, "cohesive_energy_eV_per_atom": 4.84, "band_gap_eV": 0.0, "states_at_fermi_level_per_eV_per_atom": 0.7, "unenhanced_sommerfeld_coefficient_mJ_per_K2_per_mol_of_atoms": 1.66, "density_g_per_cm3": 7.4, "volume_Å3_per_atom": 14.31, "magnetic_order": "none", "dimensions_of_bonding": 3, "is_polar": false, "nearest_neighbours_Å": {"Ni–Ga": 2.42, "Zr–Ni": 2.66, "Sc–Ni": 2.7}, "neighbours": {"Sc": "8 Ni (2 at 2.70 and 6 at 2.71 Å) and 6 Ga at 3.06 Å", "Zr": "8 Ni (2 at 2.66 and 6 at 2.69 Å) and 6 Ga at 3.11 Å", "Ni1": "3 Ga at 2.45 Å, 4 Ni (1 at 2.66 and 3 at 2.69 Å), 3 Zr at 2.69 Å and 1 Sc at 2.70 Å", "Ni2": "3 Ga at 2.42 Å, 1 Zr at 2.66 Å, 4 Ni (3 at 2.69 and 1 at 2.73 Å) and 3 Sc at 2.71 Å", "Ga": "6 Ni (3 at 2.42 and 3 at 2.45 Å), 3 Sc at 3.06 Å and 3 Zr at 3.11 Å"}, "shortest_distances_of_other_pairs_Å": {"Ga–Ga": 3.95}, "lowest_mixture_of_other_formulas": [{"formula": "Ni2ZrGa", "space_group": "P6_3/mmc", "share_of_atoms": 0.5, "formation_energy_eV_per_atom": -0.606, "structure_is_from": "OQMD"}, {"formula": "Sc6Ni16Ga7", "space_group": "Fm-3m", "share_of_atoms": 0.279, "formation_energy_eV_per_atom": -0.554, "structure_is_by_analogy": true}, {"formula": "ScNiGa", "space_group": "Pnma", "share_of_atoms": 0.115, "formation_energy_eV_per_atom": -0.68, "structure_is_by_analogy": true}, {"formula": "Sc3Ni6Ga2", "space_group": "Im-3m", "share_of_atoms": 0.106, "formation_energy_eV_per_atom": -0.573, "structure_is_by_analogy": true}], "energy_above_that_mixture_meV_per_atom": 11}, "structure": {"cell": {"a": 4.051, "c": 8.056}, "sites": [["Sc", "1a", 0, 0, 0], ["Zr", "1d", "1/3", "2/3", 0.5], ["Ni", "2g", 0, 0, 0.3352], ["Ni", "2h", "1/3", "2/3", 0.1697], ["Ga", "2i", "2/3", "1/3", 0.2449]], "relaxed_in": "r²SCAN", "before_relaxation": {"source": "a calculated one from the Open Quantum Materials Database", "space_group": "P-6m2", "cell": {"a": 4.092, "c": 8.085}, "sites": [["Sc", "1a", 0, 0, 0], ["Zr", "1d", "1/3", "2/3", 0.5], ["Ni", "2g", 0, 0, 0.3361], ["Ni", "2h", "1/3", "2/3", 0.1675], ["Ga", "2i", "2/3", "1/3", 0.2473]]}}, "notes_on_the_results": {"notes": ["The formation energy is relative to hcp Sc (ferromagnetic in r²SCAN, unlike the real metal; the moments lower that metal by about 40 meV per Sc atom), ω-Zr (lower in r²SCAN than its usual form), ferromagnetic fcc Ni and α-Ga.", "The Ni₂ZrGa in the mixture lies 66 meV per atom below a measured form, which is in space group Fm-3m (COD 1522464).", "No lower state came from starting with parallel or opposed spins."]}, "run_times": {"relaxation_and_ground_state": ["The learned potential PET-OMat, first guess at the structure, which DFT may not use (8 atoms): 13 s on 4 vCPUs (Intel Xeon).", "r²SCAN single point, 12 runs: from 12 s (8 atoms, 500 k-points, light settings) to 50 s (16 atoms, 243 k-points, spin-polarised, light settings) on 4 vCPUs (Intel Xeon), summing to 4.4 min.", "r²SCAN single point (16 atoms, 250 k-points, spin-polarised, light settings): 36 s on 16 vCPUs (Intel Xeon).", "r²SCAN relaxation (8 atoms, 405 k-points, 6 steps): 25 s on 4 vCPUs (Intel Xeon).", "r²SCAN relaxation (8 atoms, 864 k-points, 4 steps): 18 s on 16 vCPUs (Intel Xeon).", "r²SCAN single point with band energies (8 atoms, 500 k-points, bands at 158 k-points): 40 s on 4 vCPUs (Intel Xeon).", "Together these used 37 vCPU-minutes."]}}